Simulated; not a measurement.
{"formula": "Fr2LiAsO4", "space_group": "Cmc2_1", "property": "relaxed structure and formation energy", "method": {"name": "r²SCAN", "program": "dft", "known_error": "On oxides and halides in our tests, it missed measured formation enthalpies by 0.07 eV per atom and volumes by 1% on average."}, "notes": ["The values with spin–orbit coupling rest on a further run, with no atom moved. All the others leave it out.", "The hull is built from a list of measured and predicted phases of these elements, in the same method. Most of those were relaxed by a learned potential and then loosely by DFT, which in a few left the potential's cell as it was.", "A label such as Fr1 counts that element's sites, in the structure's order.", "Our list of phases has no other structure of this formula, so none was compared.", "Nearly all the compounds of Fr from which the hull is built are copies of like elements' compounds, so a missing competing phase is likelier than usual.", "Francium has no stable isotope, so this crystal is radioactive.", "The gap in r²SCAN is typically 20 to 30% too narrow, by our tests."], "values": {"formation_energy_eV_per_atom": -1.893, "energy_above_hull_meV_per_atom": 0, "band_gap_eV": 4.25, "gap_is_direct": false, "least_direct_gap_eV": 4.27, "density_g_per_cm3": 6.19, "volume_Å3_per_atom": 19.85, "magnetic_order": "none", "formation_energy_with_spin_orbit_eV_per_atom": -1.894, "band_gap_with_spin_orbit_eV": 4.23, "least_direct_gap_with_spin_orbit_eV": 4.27, "dimensions_of_bonding": 3, "is_polar": true, "nearest_neighbours_Å": {"As–O": 1.7, "Li–O": 1.93, "Fr–O": 3.13}, "neighbours": {"Fr1": "10 O (6 at 3.13 to 3.27 and 4 at 3.81 to 3.90 Å) and 1 Li at 3.59 Å [2 more O at 4.67 Å]", "Fr2": "10 O at 3.13 to 3.95 Å, 3 Li (1 at 3.26 and 2 at 3.81 Å) and 2 Fr at 3.94 Å [2 more O at 4.54 Å]", "Li": "4 O (2 at 1.93, 1 at 2.05 and 1 at 2.09 Å) [LiO₄, with angles of 81, 113, 115 and 116°]", "As": "4 O (3 at 1.70 and 1 at 1.71 Å) [AsO₄ tetrahedron, angles 103 to 111°]", "O1 and O2": "1 As at 1.70 to 1.71 Å, 1 Li at 2.05 to 2.09 Å and 4 Fr at 3.13 to 3.26 Å", "O3": "1 As at 1.70 Å, 1 Li at 1.93 Å and 6 Fr at 3.25 to 3.95 Å"}, "shortest_distances_of_other_pairs_Å": {"Fr–As": 3.79}, "lowest_mixture_of_other_formulas": [{"formula": "Fr3AsO4", "space_group": "Pnma", "share_of_atoms": 0.667, "formation_energy_eV_per_atom": -1.785, "structure_is_by_analogy": true}, {"formula": "Li3AsO4", "space_group": "Pmn2_1", "share_of_atoms": 0.333, "formation_energy_eV_per_atom": -2.087, "structure_is_from": "the Materials Project"}], "energy_above_that_mixture_meV_per_atom": -7}, "structure": {"cell": {"a": 6.059, "b": 12.599, "c": 8.321}, "sites": [["Fr", "4a", 0, 0.071, 0], ["Fr", "4a", 0, 0.396, 0.1445], ["Li", "4a", 0, 0.2082, 0.4149], ["As", "4a", 0, 0.2975, 0.7008], ["O", "4a", 0, 0.1659, 0.6522], ["O", "4a", 0, 0.3591, 0.5188], ["O", "8b", 0.2297, 0.3303, 0.806]], "relaxed_in": "r²SCAN", "before_relaxation": {"source": "a guess, made by putting other elements into another crystal's structure, with its cell estimated from like compounds, by learned potentials and a fit to DFT's volumes", "space_group": "Cmc2_1", "cell": {"a": 6.051, "b": 12.524, "c": 8.312}, "sites": [["Fr", "4a", 0, 0.0678, 0], ["Fr", "4a", 0, 0.3966, 0.1486], ["Li", "4a", 0, 0.2056, 0.418], ["As", "4a", 0, 0.3019, 0.7027], ["O", "4a", 0, 0.1665, 0.66], ["O", "4a", 0, 0.3607, 0.5145], ["O", "8b", 0.2329, 0.3385, 0.8081]]}}, "notes_on_the_results": {"notes": ["DFT reaches this structure both by itself and after a learned potential has taken the relaxation's first steps. No distortion of lower symmetry was looked for, except any that an order of spins or orbitals brings, so the crystal may be unstable against one.", "Through its 4 O, Li shares an edge with 1 As, and corners with 2 As. Through its 4 O, As shares an edge with 1 Li, and corners with 2 Li. That count leaves out Fr.", "The formation energy is relative to bcc Fr (a calculated form, as the solid has never been made), bcc Li, black As (not its usual form) and O₂ molecules.", "The relaxed crystal is itself among the listed phases, one built by analogy with a form of Cs₂LiAsO₄.", "No moments survive from a start with parallel spins.", "The band gap is indirect, from the zone-boundary point k = (0, 1, 0) to Γ. The least direct gap lies at Γ. Here k is in the reciprocal axes of the conventional cell."]}, "run_times": {"relaxation_and_ground_state": ["The learned potential PET-MAD, first guess at the structure, which DFT may not use (16 atoms): 15 s on 4 vCPUs (AMD EPYC).", "r²SCAN single point, 4 runs (16 atoms): from 31 s (24 k-points) to 2.1 min (36 k-points, spin-polarised) on 4 vCPUs (Intel Xeon), summing to 6.1 min.", "r²SCAN relaxation, 2 runs (16 atoms): 2.0 min (24 k-points, 5 steps) and 4.4 min (36 k-points, 8 steps) on 4 vCPUs (Intel Xeon).", "r²SCAN single point with band energies (16 atoms, 36 k-points, bands at 45 k-points): 12 s on 16 vCPUs (AMD EPYC).", "r²SCAN single point with band energies (16 atoms, 36 k-points, bands at 8 k-points): 37 s on 4 vCPUs (Intel Xeon).", "r²SCAN+SOC single point with band energies (16 atoms, 24 k-points, bands at 9 k-points): 77 s on 16 vCPUs (Intel Xeon).", "Together these used 77 vCPU-minutes."]}}